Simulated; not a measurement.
{"property": "adsorption energy", "adsorbate": "SiMe3(NHSiMe3)", "adsorbate_name": "hexamethyldisilazane", "adsorbate_formula": "C6H19NSi2", "surface": "bare C54-TiSi₂(001)", "series": ["Adsorption of trimethylsilyl compounds, Me3SiX, on bare C54-TiSi₂(001), changing the group X", "Adsorption of SiMe3(NHSiMe3) on bare silicides and aluminides, changing the compound"], "definition": "The energy of the slab with one adsorbate, less those of the relaxed clean slab and the free adsorbate, so that a negative one means binding. It has no zero-point, thermal or spin–orbit term.", "method": "Plane-wave PAW DFT, with a dipole correction and Gaussian smearing of 0.2 eV, extrapolated to none. r²SCAN+rVV10 relaxed the slabs at a cutoff of 570 eV with a shifted 2×2 mesh, and their energies are single points with a Γ-centred 3×3 mesh. rev-vdW-DF2, vdW-DF2 and optB88-vdW each relaxed the lowest structure and its references again, with no search of its own (so a looser form may be lower in it) and with the slab scaled to its own lattice, at 510 eV (570 for vdW-DF2 and optB88-vdW). The free adsorbate is in a box, at Γ with 0.01 eV of smearing, relaxed from a conformer that the learned potential OrbMol chose. The DFT code's cutoffs are the middle of a smooth edge, and its single points have its search for lower electronic states. The slab's runs have no spin.", "slab": "The slab was cut from the bulk crystal, with 4 atomic layers. The lowest 2 are held at the bulk's places. Its cell has 32 Ti and 64 Si, and one adsorbate on one side, which is 0.64 per nm².", "search": "The learned potential PET-MAD with D3 and another learned potential proposed poses from 240 starts and 48 further moves. DFT took a few steps in 10 trials, and went on to relax 4. The search was for the whole molecule, and didn't look for its reactions, whose products may lie much lower. Starts were put in contact, so a barrier may lie between the gas and a structure here.", "known_errors": "This sort of face wasn't checked against measurements. On others r²SCAN+rVV10 mostly bound small adsorbates too strongly, with mean errors of 23% for atoms, radicals and CO on bare metals, 31% for other molecules there and 41% on bare conducting compounds. Against the RPA on its own structures, on Cu, Ru, Mo and TiN, r²SCAN+rVV10 bound molecules more strongly by 0.42 eV on average (44%, in 38 cases), and atoms and radicals by 0.45 eV (12%, in 17). rev-vdW-DF2 did so by 21% and 13%. In 70 random cases, two searches that were at least as thorough as this one differed by over 0.05 eV in five (by up to 1.2 eV, or about 50%), and in a sixth only one of them found a minimum with the molecule whole. So a lower structure is missed in a few per cent or more. In 25 cases, 1.3 to 2 times the area moved the energy by 0.02 eV on average (1%), and 0.19 at most. On ten metallic faces two more held layers moved CO's and O's energies by 0.06 eV on average (2%), and by 0.13 at most.", "notes": ["This four-layer slab takes a slight (2×1) distortion, which is calculated and not a measured one.", "The energies here count from a higher, metastable form."], "adsorption_energy_eV": {"r²SCAN+rVV10": -1.19, "rev-vdW-DF2": null, "vdW-DF2": null, "optB88-vdW": null}, "why_null": {"rev-vdW-DF2": "In that functional the slab distorted far from the adsorbate, so its energy isn't that of binding alone.", "vdW-DF2": "The slab doesn't keep its form in that functional, where atoms of the clean one moved by up to 1.0 Å.", "optB88-vdW": "The slab doesn't keep its form in that functional, where atoms of the clean one moved by up to 1.3 Å."}, "in_r²SCAN+rVV10": {"geometry": {"about": "A bond here is a distance within 0.4 Å of the sum of two covalent radii, or 0.3 Å with H.", "binding": "2 of its C are each bonded to 1 Ti of the surface; 1 of its H is bonded to 1 Ti of the surface. Within the slab 5 Si–Si and 2 Si–Ti bonds opened and 1 Si–Ti and 3 Si–Si bonds formed.", "bonds_to_the_surface": {"adsorbate C (which had bonds to 3 H and 1 Si) to surface Ti": {"ang": [2.55, 2.59], "bond_index_ICOBI": [0.13, 0.13]}, "adsorbate H (which had bonds to 1 C) to surface Ti": {"ang": [2.2], "bond_index_ICOBI": [0.04]}}, "height_of_its_lowest_C_over_the_outermost_Si_and_Ti_ang": 2.59, "its_most_changed_bonds_free_and_adsorbed_ang": {"Si–C": [[1.869, 1.894], [1.869, 1.891], [1.872, 1.862], [1.871, 1.861]], "C–H": [[1.092, 1.106], [1.093, 1.103], [1.092, 1.102], [1.093, 1.102]]}, "largest_move_in_the_slab_but_for_H_ang": {"Si": 1.41}, "shortest_distance_to_its_periodic_images_ang": 5.28}, "parts_of_the_energy_eV": {"straining_the_slab": 0.19, "straining_the_adsorbate": 0.15, "between_its_periodic_images_without_the_slab": 0.0, "joining_the_two_in_those_shapes": -1.53}, "rVV10's_term_within_the_whole_eV": -0.54, "bader_charges_e": {"net_on_the_adsorbate's_atoms": -0.06, "at_its_closest_bonds_before_and_after": {"adsorbate C (which had bonds to 3 H and 1 Si)": [-0.73, -0.81], "adsorbate H (which had bonds to 1 C)": [0.0, -0.02], "surface Ti": [1.23, 1.3]}}, "dipole_of_the_free_adsorbate_debye": 0.47, "work_function_clean_and_covered_eV": [3.84, 3.31], "d_band_centre_of_the_clean_site_from_the_fermi_level_eV": {"Ti": 0.97}, "other_relaxed_structures": [{"binding": "2 of its C are each bonded to 1 Ti of the surface.", "closest_bonds": ["adsorbate C (which had bonds to 3 H and 1 Si) to surface Ti, 2.74 Å", "adsorbate C (which had bonds to 3 H and 1 Si) to surface Ti, 2.74 Å"], "energy_from_the_same_zero_eV": -1.17}, {"binding": "Its H is near enough to the surface's Ti for a long or partial bond.", "closest_bonds": ["adsorbate H (which had bonds to 1 C) to surface Ti, 2.29 Å"], "energy_from_the_same_zero_eV": -1.15}], "structure": {"about": "In Å, from the slab's nearest atom, with z along the outward normal.", "cell_ang": [[12.547, 0.0, 0.0], [-1.763, 12.492, 0.0], [0.0, 0.0, 30.0]], "adsorbate": ["Si -0.45 -1.43 4.04", "C 0.96 -2.63 3.85", "H 1.07 -3.26 4.74", "H 0.81 -3.29 2.99", "H 1.90 -2.10 3.68", "C -0.50 -0.30 2.52", "H 0.52 0.05 2.29", "H -1.16 0.56 2.65", "H -0.91 -0.98 1.75", "C -0.18 -0.35 5.54", "H -0.19 -0.95 6.46", "H -0.94 0.43 5.63", "H 0.79 0.15 5.47", "C -4.32 -1.60 2.52", "Si -3.58 -1.85 4.24", "C -4.57 -3.20 5.07", "C -3.71 -0.22 5.14", "N -1.92 -2.33 4.13", "H -3.62 -0.95 1.97", "H -5.31 -1.14 2.58", "H -4.40 -2.60 2.06", "H -4.46 -4.14 4.52", "H -4.23 -3.36 6.10", "H -5.63 -2.95 5.10", "H -4.76 0.07 5.21", "H -3.18 0.58 4.60", "H -3.30 -0.28 6.15", "H -1.81 -3.29 3.82"], "nearest_atoms_of_the_slab": ["Ti 0.00 0.00 0.00", "Ti -4.72 -1.56 0.01", "Si -2.80 0.56 -0.19", "Si 0.54 -2.58 -0.13", "Si -3.45 -5.10 0.69", "Si -2.75 -3.12 -0.44", "Si -6.43 -3.68 -0.01", "Si 1.74 1.97 -0.08", "Si 2.63 -0.70 -0.13", "Si -5.37 1.01 -0.10", "Si -7.42 -1.31 -0.07", "Si -0.92 2.59 -0.08", "Ti -0.87 -4.87 -0.07", "Si -4.23 -2.89 -2.26"]}}, "orbital_levels_from_the_vacuum_eV": {"about": "An empty level within 1.2 eV of the vacuum is left out.", "r²SCAN+rVV10": {"free_adsorbate": {"highest_filled": -5.75}}}, "runs_below": "They are those on the slab with its adsorbate, and any that ran out of memory. The references' had like inputs, and are left out with their warnings. The first steps were stopped after six on purpose, which the DFT code can call a failure.", "run_times": ["run in the DFT code that needed more memory: 43 s on 8 vCPUs (AMD EPYC).", "relaxations with a learned potential, and not DFT (124 atoms): 50 s on one shared H100.", "search for poses with the learned potential PET-MAD-S 1.6.0 and D3 (124 atoms): 1,574 s on 16 vCPUs (Intel Xeon).", "r²SCAN+rVV10 first steps from several poses in the DFT code, 3 runs (124 atoms): 471 to 2,258 s each on 8 vCPUs (AMD EPYC, Intel Xeon).", "r²SCAN+rVV10 relaxation, 4 runs (124 atoms): 90 to 312 s each on 8 vCPUs (AMD EPYC, Intel Xeon).", "r²SCAN+rVV10 single point, 5 runs (124 atoms): 219 to 1,300 s each on 16 vCPUs (AMD EPYC, Intel Xeon).", "rev-vdW-DF2 relaxation (124 atoms): 1,134 s on 8 vCPUs (Intel Xeon).", "rev-vdW-DF2 single point (124 atoms): 132 s on 16 vCPUs (Intel Xeon).", "vdW-DF2 relaxation (124 atoms): 1,340 s on 8 vCPUs (Intel Xeon).", "vdW-DF2 single point (124 atoms): 248 s on 16 vCPUs (Intel Xeon).", "optB88-vdW relaxation (124 atoms): 901 s on 8 vCPUs (AMD EPYC).", "optB88-vdW single point (124 atoms): 250 s on 16 vCPUs (Intel Xeon)."]}